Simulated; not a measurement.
{"formula": "Y2MgAu3", "space_group": "P-3m1", "property": "relaxed structure and formation energy", "method": {"name": "r²SCAN", "program": "our DFT code", "known_error": "On alloys and other crystals with few anions or none in our tests, it missed measured formation enthalpies by 0.05 eV per atom and volumes by 1.5% on average. Its competing phases and elements may have used any of our builds. Put on one zero, their energies agreed within 0.13 meV per atom in nine of ten, but about one magnetic run in fifty ended in another state."}, "notes": ["A learned potential took the relaxation's first steps, and DFT finished it. No distortion of lower symmetry was looked for, except any that an order of spins or orbitals brings, so the crystal may be unstable against one.", "The values with spin–orbit coupling rest on a further run, with no atom moved. All the others leave it out. In our tests on six compounds, our DFT code and VASP differed by 0.01 eV per atom on average in the coupling's effect on the formation energy.", "The hull is built from a list of measured and predicted phases of these elements, in the same method. Most of those were relaxed by a learned potential and then loosely by DFT, which in a few left the potential's cell as it was.", "In our tests the cohesive energies of 22 transition metals missed by 0.4 eV per atom on average, and a compound carries its elements' errors in proportion.", "The states at the Fermi level are averaged over about 0.1 eV.", "A label such as Y1 counts that element's sites, in the structure's order.", "The formation energy is relative to hcp Y (ferromagnetic in r²SCAN, unlike the real metal; the moments lower that metal by about 40 meV per Y atom), hcp Mg and fcc Au.", "Our list of phases has no other structure of this formula, so none was compared."], "structure": {"cell": {"a": 4.951, "c": 12.132}, "sites": [["Y", "1a", 0, 0, 0], ["Y", "1b", 0, 0, 0.5], ["Y", "2d", "1/3", "2/3", 0.181], ["Mg", "2d", "1/3", "2/3", 0.664], ["Au", "2c", 0, 0, 0.2511], ["Au", "2d", "1/3", "2/3", 0.4267], ["Au", "2d", "1/3", "2/3", 0.9222]], "relaxed_in": "r²SCAN", "before_relaxation": {"source": "a calculated one from the Alexandria database", "space_group": "P-3m1", "cell": {"a": 4.991, "c": 12.182}, "sites": [["Y", "1a", 0, 0, 0], ["Y", "1b", 0, 0, 0.5], ["Y", "2d", "1/3", "2/3", 0.1803], ["Mg", "2d", "1/3", "2/3", 0.6649], ["Au", "2c", 0, 0, 0.2514], ["Au", "2d", "1/3", "2/3", 0.4251], ["Au", "2d", "1/3", "2/3", 0.9195]]}}, "values": {"formation_energy_eV_per_atom": -0.84, "energy_above_hull_meV_per_atom": 25, "cohesive_energy_eV_per_atom": 4.21, "band_gap_eV": 0.0, "states_at_fermi_level_per_eV_per_atom": 0.49, "unenhanced_sommerfeld_coefficient_mJ_per_K2_per_mol_of_atoms": 1.15, "density_g_per_cm3": 10.23, "volume_Å3_per_atom": 21.46, "magnetic_order": "none", "formation_energy_with_spin_orbit_eV_per_atom": -0.86, "band_gap_with_spin_orbit_eV": 0.0, "states_at_fermi_level_with_spin_orbit_per_eV_per_atom": 0.44, "dimensions_of_bonding": 3, "is_polar": false, "nearest_neighbours_Å": {"Mg–Au": 2.88, "Y–Au": 2.98}, "neighbours": {"Y1": "8 Au (6 at 3.01 and 2 at 3.05 Å) and 6 Y at 3.60 Å", "Y2": "8 Au (6 at 2.99 and 2 at 3.02 Å) and 6 Mg at 3.48 Å", "Y3": "8 Au (4 at 2.98, 3 at 3.12 and 1 at 3.14 Å), 3 Mg at 3.42 Å and 3 Y at 3.60 Å", "Mg": "8 Au at 2.88 to 3.13 Å and 6 Y (3 at 3.42 and 3 at 3.48 Å)", "Au1": "5 Y (3 at 2.98, 1 at 3.02 and 1 at 3.05 Å), 3 Mg at 3.04 Å and 6 Au (3 at 3.55 and 3 at 3.56 Å)", "Au2": "4 Mg (1 at 2.88 and 3 at 3.06 Å), 4 Y (1 at 2.98 and 3 at 2.99 Å) and 3 Au at 3.37 Å", "Au3": "7 Y (3 at 3.01, 3 at 3.12 and 1 at 3.14 Å), 1 Mg at 3.13 Å and 6 Au (3 at 3.43 and 3 at 3.55 Å)"}, "lowest_mixture_of_other_formulas": [{"formula": "YMgAu2", "space_group": "P6_3/mmc", "share_of_atoms": 0.667, "formation_energy_eV_per_atom": -0.819, "structure_is_from": "OQMD"}, {"formula": "YAu", "space_group": "Cmcm", "share_of_atoms": 0.333, "formation_energy_eV_per_atom": -0.957, "structure_is_from": "the Materials Project"}], "energy_above_that_mixture_meV_per_atom": 25}, "notes_on_the_results": {"notes": ["The relaxed crystal is itself among the listed phases, one from Alexandria.", "No lower state came from starting with parallel or opposed spins."]}, "run_times": {"relaxation_and_ground_state": ["The learned potential PET-MAD, first guess at the structure, which DFT may not use (12 atoms): 11 s on 4 vCPUs (AMD EPYC).", "Our DFT code, r²SCAN single point, 9 runs (12 atoms): from 9 s (144 k-points, light settings) to 25 s (400 k-points) on 4 vCPUs (AMD EPYC), summing to 2.4 min.", "Our DFT code, r²SCAN single point, 2 runs (24 atoms, 72 k-points, spin-polarised, light settings): 22 to 25 s each on 16 vCPUs (AMD EPYC).", "Our DFT code, r²SCAN relaxation (12 atoms, 144 k-points, 5 steps): 7 s on 16 vCPUs (AMD EPYC).", "Our DFT code, r²SCAN single point with band energies (12 atoms, 243 k-points, bands at 110 k-points): 11 s on 16 vCPUs (AMD EPYC).", "Our DFT code, r²SCAN single point with density of states (12 atoms, 72 k-points, 576-point k-mesh for the density of states): 11 s on 16 vCPUs (AMD EPYC).", "Our DFT code, r²SCAN+SOC single point with density of states (12 atoms, 72 k-points, 576-point k-mesh for the density of states): 29 s on 16 vCPUs (AMD EPYC).", "Together these used 38 vCPU-minutes."]}}